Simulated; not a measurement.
{"formula": "Sc2CrInC", "space_group": "P4/mmm", "property": "orbital make-up of the electronic states", "method": {"name": "r²SCAN, with Löwdin's projections of the states", "program": "our DFT code", "known_error": "In our tests on 61 crystals, our DFT code and VASP agreed within 0.05 eV on a centre and 1 point on a share nine times in ten, but another choice of orbitals often changes a share by 10 to 60% of itself, and typically moves a centre by 0.1 eV, or by 0.3 for an early metal's d and 0.7 for a metal's p."}, "notes": ["Our DFT code projects the states on free atoms' orbitals, made orthogonal by Löwdin's method, and our own script averages over energy, so counts and shares are approximate.", "A shell's centre is the mean energy of the middle 80% of its filled states, over all its element's atoms, and its marks are the means around their 10% and 90% points. Its count includes its share of the bonds, so a formally empty shell has one too.", "Energies are from the Fermi level, and states are counted down to −17 eV. A shell may have gaps between its marks, so its centre is a mean and needn't be a level. Weight in a distant band can pull a mark far out, and the centre too.", "Densities of states are of both spins, and are converged to about 5%, except beside narrow peaks and in dips. Those at the Fermi level are averaged over about 0.1 eV, so beside a steep edge they take in its tail.", "The rest of the states lies in shells that aren't named, such as most elements' outer s, or in no orbital, as between the atoms. Most metals' empty p shells aren't projected on, so their neighbours' counts and shares take in part of that weight.", "The d shell of Sc is wide enough to take in part of the neighbours' states, so its weight in the filled states and at the Fermi level can be too high.", "These states are calculated without spin–orbit coupling, which would split In 5p.", "The remaining notes are on the crystal's structure and ground state.", "r²SCAN puts the magnetic metals Cr, Fe and Co too low in energy beside many of their compounds, so one that has been made can seem unstable, most of all where that element is among its competing phases.", "r²SCAN can give a metal moments that are too large, or that the real one lacks, and can choose the wrong order."], "values": {"filled_shells": {"Sc 3d": {"electrons_per_atom": 1.8, "centre_eV": -2.1, "lower_mark_eV": null, "upper_mark_eV": -0.5}, "Cr 3d": {"electrons_per_atom": 4.9, "centre_eV": -1.88, "lower_mark_eV": -4.0, "upper_mark_eV": -0.6}, "In 5s": {"electrons_per_atom": 1.2, "centre_eV": -5.99, "lower_mark_eV": -6.8, "upper_mark_eV": -3.3}, "In 5p": {"electrons_per_atom": 2.7, "centre_eV": -1.96, "lower_mark_eV": -4.3, "upper_mark_eV": -0.8}, "C 2p": {"electrons_per_atom": 3.5, "centre_eV": -2.85, "lower_mark_eV": -4.3, "upper_mark_eV": -1.2}}, "states_at_the_fermi_level_per_eV_per_atom": 0.4, "mean_states_per_eV_per_atom_in_ranges_from_the_fermi_level": {"−1.5 to 0 eV": 0.67, "−0.3 to 0 eV": 0.42, "0 to 0.3 eV": 0.43, "0 to 1.5 eV": 0.42}, "shares_at_the_fermi_level_percent": {"Sc 3d": 44, "Cr 3d": 29, "In 5p": 14, "C 2p": 7, "In 5s": 1, "the rest": 4}, "states_at_the_fermi_level_per_eV_per_atom_of_its_element": {"Sc 3d": 0.44, "Cr 3d": 0.57, "In 5s": 0.029, "In 5p": 0.28, "C 2p": 0.14}}, "structure": {"cell": {"a": 4.531, "c": 4.129}, "sites": [["Sc", "2e", 0, 0.5, 0.5], ["Cr", "1a", 0, 0, 0], ["In", "1c", 0.5, 0.5, 0], ["C", "1b", 0, 0, 0.5]], "relaxed_in": "r²SCAN", "starting_structure": "a calculated one from the Alexandria database"}, "ground_state": {"method": "r²SCAN", "program": "our DFT code", "energy_above_hull_meV_per_atom": 28, "magnetic_order": "antiferromagnetic"}, "notes_on_the_results": {"notes": ["Part of Sc 3d lies far down, among the s bands, which pull its lower mark down to −6.4 eV, so that isn't given as a value.", "Within 1.5 eV of the Fermi level the density of states, per eV and atom and averaged over about 0.1 eV, is highest (1.11) at −0.90 eV. It stays above half of that from −2.43 to −0.53 eV, which reaches beyond those 1.5 eV. Within 1.5 eV of the Fermi level it is lowest (0.26) at +0.60 eV."]}, "run_times": {"this_property": ["Our DFT code, r²SCAN single point with density of states (10 atoms, 320 k-points, 1,800-point k-mesh for the density of states, spin-polarised): 13 s on 16 vCPUs (AMD EPYC)."]}}